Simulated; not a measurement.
{"case": "Cl as an interstitial at the interface of C49-TiSi₂(131) on Si(111)", "method": "The results below are calculated by density functional theory, and not measured. Each follows the name of its functional. The learned potential PET-MAD relaxed 348 starting structures. From its lowest, the roomiest holes, forms found in other regions and displacements of the best, r²SCAN in our DFT code (PAW, 500 eV, Gaussian smearing of 0.1 eV) relaxed 43 to 0.02 eV/Å on a shifted 3×2 k-mesh, and gave the listed sites' values on 6×4. The slab has a dipole correction. Its two ends are held, at the distance that PET-MAD's relaxation or else the clean cell gave, unless r²SCAN's stress across it was over 0.3 GPa and so reset that. HSE06, also in our DFT code, ran on the whole cell at r²SCAN's structures. Its value is its difference from r²SCAN on 4×3, added to r²SCAN's. Taking that on 3×2 instead moves the energies and shifts that are given by up to 0.02 eV. For 4 of HSE06's sites our DFT code warned that a state with a gap or unpaired electrons might lie lower, which wasn't pursued. Band edges are the bulk crystal's in the same functional, placed in the cell by the potential at its atoms. For the lower density, only each region's lowest site, and any undistorted rival of a distorted one, were relaxed again by r²SCAN in a wider cell, with spin where they had it and values on 3×3. The meshes leave a change of under about 0.03 eV between the densities unresolved. A site has spin only where a moment is given. Nothing has spin–orbit coupling.", "check_against_measurements": "This method failed its check against measurements: r²SCAN missed 14 segregation and partition energies at silicides and germanides by 0.46 eV (root mean square), against 0.28 eV for guessing zero, though nearly all of those rest on one study each and about half weren't at equilibrium. Its shifts at the lowest site missed 22 measured changes in the effective barrier, mostly at unknown densities of dopant, by 0.26 eV, against 0.29 eV for guessing no change, and had the right sign for only 11 of the 15 that were 0.1 eV or more. No measurement tested the segregation energy from the semiconductor's interior, which site is lowest, the barriers themselves, or any value in HSE06 or at the lower density.", "numerical_checks": "In 24 cases at contacts, r²SCAN single points in VASP came within 0.08 eV of our DFT code's for one segregation energy each and any shift, and a finer k-mesh moved those by up to 0.04 eV. A longer search found no lower site for that energy but for a form of Se in Si that only a dense sheet can take. A slab thinner by a fifth moved four dopants' energies at one contact by up to 0.07 eV from the semiconductor's interior and 0.13 eV from the metal's.", "limits": "This is one ordered interface at 0 K, with one dopant atom in each cell. It has no steps, dislocations, vacancies, clusters or second phases, which can dominate a real sample, and nothing tests whether so much of the dopant would dissolve.", "interface": "Calculated figures here are r²SCAN's, unless another method is named. C49-TiSi₂ (space group Cmcm, with a = 3.53, b = 13.52 and c = 3.57 Å before straining) is laid with its (131) face on Si(111), and its [1 −1 2] direction along the semiconductor's [1 0 −1]. The semiconductor has r²SCAN's own lattice, and the contact is strained to fit it, by −1.8% along that direction and +1.1% across it, with a shear strain of 1.5%. This orientation was picked because it fits a small cell, and needn't be the one in which a real film grows. The Si ends in a plane of 6 Si. The next plane has 8 Si and 4 Ti, and the one over it 8 Si and 4 Ti. The bonds from the semiconductor to the contact, up to 1.2 times the sum of the covalent radii, are 4 Si–Ti of 2.55 to 3.00 Å and 4 Si–Si of 2.40 to 2.53 Å. The slab has 29 Å of the semiconductor under 16 Å of the contact. The contact's far face is held on the strained crystal's sites, and is bare. Hydrogen closes every bond of the semiconductor's far face. The learned potential PET-MAD searched over where each crystal ends and how the two lie, with single atoms of Ti and Si added or removed, and r²SCAN relaxed 10 of its lowest structures. The lowest of those was taken. Short anneals with that potential then found no lower arrangement of the same atoms. The search may have missed a lower structure, and kept only abrupt ones, so any mixing or further reaction of the two crystals is left out. The structure wasn't compared with a measured one.", "definitions": "The segregation energy is that of the cell with Cl on the lowest site found at the interface, less that with it on the lowest found in one side's interior, both as an interstitial. It is negative where the dopant prefers the interface, which reaches from about 3.2 Å under the boundary to 4.5 Å over it. The boundary is the height at which Si, below, meets C49-TiSi₂. The energies in sites count from that lowest site at the interface. Every cell is neutral and has one dopant, so in an interior too the dopants form a sheet. Its carriers can pass to the other side, 1 to 2 nm away, so that reference isn't a bulk crystal's at a set Fermi level. The shift is the doped cell's barrier for electrons less the clean cell's, from the electrostatic potential at the deep atoms of each side, so that it includes any band bending in the first 1 to 2 nm. The barrier for holes changes by as much the other way. A barrier lies between the Fermi level and a band edge of bulk Si, and is negative where the Fermi level is in that band. Cl was also tried in place of Si or Ti, with DFT only where the potential put that near the lowest. Sites that replace different atoms are compared at the chemical potentials that the crystals Si and TiSi₂ set.", "warnings": ["Some of these results are doubtful; see the notes after them."], "dopant_density_in_1e14_per_cm2": 1.3, "segregation_energy_eV": {"from the interior of Si": {"r2SCAN": -2.3, "HSE06": -2.36}, "from the interior of C49-TiSi₂": {"r2SCAN": -5.53, "HSE06": -5.67}}, "electron_barrier_shift_eV": {"r2SCAN": -0.37, "HSE06": -0.47}, "lowest_site_at_the_interface": {"relaxed_in": "r2SCAN", "place": "the interface", "sort": "as an interstitial", "height_over_the_boundary_A": -2.9, "neighbours": "2 Si at 2.15 to 2.43 Å", "largest_move_of_another_atom_A": 1.3}, "partition_energy_eV": {"inside C49-TiSi₂ less inside Si": {"r2SCAN": 3.23, "HSE06": 3.31}}, "barriers_eV": {"r2SCAN": {"clean": {"for electrons": 0.68, "for holes": 0.1}, "doped": {"for electrons": 0.31, "for holes": 0.47}}, "HSE06": {"clean": {"for electrons": 0.89, "for holes": 0.26}, "doped": {"for electrons": 0.42, "for holes": 0.73}}}, "at_a_lower_density_in_r2SCAN": {"dopant_density_in_1e14_per_cm2": 0.65, "segregation_energy_eV": {"from the interior of Si": -2.06, "from the interior of C49-TiSi₂": -5.28}, "electron_barrier_shift_eV": -0.19, "neighbours_at_the_interface": "2 Si at 2.16 to 2.38 Å"}, "over_all_sorts_of_site_in_r2SCAN": {"lowest_sort": {"at the interface": "in place of Si", "inside Si": "as an interstitial", "inside C49-TiSi₂": "in place of Si"}, "segregation_energy_eV": {"from the interior of Si": -2.63, "from the interior of C49-TiSi₂": -2.81}, "electron_barrier_shift_eV": 0.0}, "sites": [{"relaxed_in": "r2SCAN", "place": "the interior of Si", "sort": "as an interstitial", "height_over_the_boundary_A": -15.8, "neighbours": "2 Si at 2.16 to 2.18 Å", "largest_move_of_another_atom_A": 0.8, "counts_as_the_interface": false, "energy_eV": {"r2SCAN": 2.36}, "raises_the_upper_ends_levels_against_the_lowers_by_eV": {"r2SCAN": 0.73}}, {"relaxed_in": "r2SCAN", "place": "the interior of Si", "sort": "as an interstitial", "height_over_the_boundary_A": -12.6, "neighbours": "2 Si at 2.16 to 2.17 Å", "largest_move_of_another_atom_A": 0.8, "counts_as_the_interface": false, "energy_eV": {"r2SCAN": 2.3, "HSE06": 2.36}, "raises_the_upper_ends_levels_against_the_lowers_by_eV": {"r2SCAN": 0.71}}, {"relaxed_in": "r2SCAN", "place": "the interface", "sort": "as an interstitial", "height_over_the_boundary_A": -3.0, "neighbours": "1 Si at 2.11 Å", "largest_move_of_another_atom_A": 1.4, "counts_as_the_interface": true, "energy_eV": {"r2SCAN": 0.44}, "electron_barrier_shift_eV": {"r2SCAN": -0.31}}, {"relaxed_in": "r2SCAN", "place": "the interface", "sort": "as an interstitial", "height_over_the_boundary_A": -3.0, "neighbours": "2 Si at 2.12 to 2.52 Å", "largest_move_of_another_atom_A": 1.2, "counts_as_the_interface": true, "energy_eV": {"r2SCAN": 0.28}, "electron_barrier_shift_eV": {"r2SCAN": -0.21}}, {"relaxed_in": "r2SCAN", "place": "the interface", "sort": "as an interstitial", "height_over_the_boundary_A": -2.9, "neighbours": "2 Si at 2.15 to 2.43 Å", "largest_move_of_another_atom_A": 1.3, "counts_as_the_interface": true, "energy_eV": {"r2SCAN": 0.0, "HSE06": 0.0}, "electron_barrier_shift_eV": {"r2SCAN": -0.37, "HSE06": -0.47}}, {"relaxed_in": "r2SCAN", "place": "the second atomic layer of Si", "sort": "in place of Si", "height_over_the_boundary_A": -2.5, "neighbours": "1 Si at 2.10 Å", "replaces_atom": 121, "moved_off_that_site_A": 0.4, "largest_move_of_another_atom_A": 0.7, "counts_as_the_interface": true, "energy_eV": {"r2SCAN": -0.19}, "electron_barrier_shift_eV": {"r2SCAN": -0.28}}, {"relaxed_in": "r2SCAN", "place": "the interface", "sort": "as an interstitial", "height_over_the_boundary_A": -1.2, "neighbours": "1 Si at 2.28 Å and 1 Ti at 2.43 Å", "an_atom_beside_it_bonds_to_one_beside_its_copy_in_the_next_cell": true, "largest_move_of_another_atom_A": 1.6, "counts_as_the_interface": true, "energy_eV": {"r2SCAN": 0.2}, "electron_barrier_shift_eV": {"r2SCAN": null}}, {"relaxed_in": "r2SCAN", "place": "the first atomic layer of C49-TiSi₂", "sort": "in place of Si", "height_over_the_boundary_A": 1.2, "neighbours": "4 Ti at 2.40 to 2.69 Å", "replaces_atom": 130, "moved_off_that_site_A": 0.5, "largest_move_of_another_atom_A": 0.7, "counts_as_the_interface": true, "energy_eV": {"r2SCAN": -0.33, "HSE06": -0.06}, "electron_barrier_shift_eV": {"r2SCAN": 0.0, "HSE06": 0.02}}, {"relaxed_in": "r2SCAN", "place": "the interior of C49-TiSi₂", "sort": "as an interstitial", "height_over_the_boundary_A": 6.1, "neighbours": "1 Si at 2.13 Å and 3 Ti at 2.28 to 2.31 Å", "largest_move_of_another_atom_A": 1.1, "counts_as_the_interface": false, "energy_eV": {"r2SCAN": 5.53, "HSE06": 5.67}}, {"relaxed_in": "r2SCAN", "place": "the interior of C49-TiSi₂", "sort": "in place of Si", "height_over_the_boundary_A": 7.8, "neighbours": "4 Ti at 2.35 to 2.62 Å", "replaces_atom": 196, "moved_off_that_site_A": 0.4, "counts_as_the_interface": false, "energy_eV": {"r2SCAN": 2.58}}, {"relaxed_in": "r2SCAN", "place": "the interior of C49-TiSi₂", "sort": "in place of Si", "height_over_the_boundary_A": 7.8, "neighbours": "4 Ti at 2.58 to 2.68 Å and 1 Si at 2.67 Å", "replaces_atom": 198, "counts_as_the_interface": false, "energy_eV": {"r2SCAN": 2.48}}], "change_in_an_electrons_potential_energy": {"about": "In r²SCAN, with the dopant on that lowest site: the median over the other atoms in slices of 4 Å, against the deep atoms of Si.", "height_over_the_boundary_A": [-30, -26, -21, -17, -14, -10, -6, -2, 2, 7, 10, 13, 17], "eV": [0.0, 0.0, 0.0, 0.0, 0.0, -0.01, -0.03, 0.21, 0.33, 0.36, 0.36, 0.37, 0.37]}, "why_null": ["For a shift in sites: a site's form may exist only in a dense sheet, and no wider cell bore it out."], "structures": {"about": "Cartesian positions in Å, both relaxed in r²SCAN. The doped one has the lowest site at the interface, and began from PET-MAD's relaxed structure. Atoms count from 1.", "cell": [[-7.6993, 0.0, 0.0], [1.9248, -10.0016, 0.0], [0.0, 0.0, 61.5552]], "boundary_z": 38.29, "held_atoms": [1, 2, 8, 9, 15, 16, 22, 23, 29, 30, 36, 37, 43, 44, 45, 46, 47, 48, 187, 188, 189, 190, 191, 192, 217, 218, 219, 220, 221, 222], "clean": ["Si -0.001 -6.665 7.995", "Si -5.775 -5.553 8.755", "Si -5.774 -5.554 11.109", "Si -3.849 -4.443 11.895", "Si -3.848 -4.443 14.252", "Si -1.923 -3.332 15.037", "Si -1.922 -3.332 17.394", "Si -1.926 -3.331 7.995", "Si -0.001 -2.219 8.755", "Si 0.000 -2.220 11.109", "Si -5.774 -1.109 11.895", "Si -5.773 -1.109 14.251", "Si -1.923 -10.000 15.037", "Si -1.922 -10.000 17.394", "Si -3.851 -6.665 7.995", "Si -1.926 -5.553 8.755", "Si -1.924 -5.554 11.109", "Si 0.000 -4.443 11.895", "Si 0.002 -4.443 14.251", "Si -5.773 -3.332 15.037", "Si -5.772 -3.332 17.393", "Si -5.775 -3.331 7.995", "Si -3.851 -2.219 8.755", "Si -3.849 -2.220 11.109", "Si -1.924 -1.109 11.896", "Si -1.923 -1.109 14.252", "Si 1.927 -10.000 15.038", "Si 1.928 -10.000 17.395", "Si 1.924 -9.998 7.995", "Si -3.851 -8.887 8.755", "Si -3.849 -8.888 11.109", "Si -1.924 -7.777 11.895", "Si -1.923 -7.777 14.251", "Si 0.002 -6.666 15.036", "Si 0.003 -6.666 17.393", "Si -1.926 -9.999 7.995", "Si -0.001 -8.887 8.755", "Si 0.000 -8.888 11.109", "Si -5.774 -7.777 11.895", "Si -5.773 -7.777 14.251", "Si -3.848 -6.666 15.037", "Si -3.846 -6.667 17.394", "H -0.001 -6.665 6.500", "H -1.926 -3.330 6.500", "H -3.851 -6.664 6.500", "H -5.775 -3.331 6.500", "H 1.924 -9.999 6.500", "H -1.926 -9.999 6.500", "Si 0.003 -2.222 18.180", "Si 0.004 -2.222 20.537", "Si -5.770 -1.111 21.324", "Si -5.769 -1.111 23.682", "Si -1.919 -10.001 24.466", "Si -1.918 -10.001 26.824", "Si 0.006 -8.893 27.618", "Si 0.006 -8.895 29.979", "Si -5.766 -7.783 30.764", "Si 0.003 -8.889 18.179", "Si 0.004 -8.889 20.536", "Si -5.770 -7.778 21.322", "Si -5.769 -7.778 23.679", "Si -3.845 -6.667 24.466", "Si -3.845 -6.666 26.824", "Si -1.918 -5.554 27.604", "Si -1.917 -5.554 29.959", "Si 0.003 -4.439 30.752", "Si -3.847 -2.221 18.179", "Si -3.846 -2.222 20.535", "Si -1.921 -1.110 21.320", "Si -1.921 -1.111 23.676", "Si 1.928 -10.001 24.462", "Si 0.002 0.000 26.818", "Si -3.848 -8.892 27.601", "Si -3.850 -8.894 29.955", "Si -1.931 -7.778 30.735", "Si -3.846 -8.889 18.181", "Si -3.845 -8.889 20.538", "Si -1.920 -7.778 21.325", "Si -1.919 -7.777 23.683", "Si 0.008 -6.668 24.471", "Si 0.010 -6.669 26.831", "Si -5.766 -5.555 27.622", "Si -5.763 -5.555 29.986", "Si -3.830 -4.438 30.761", "Si -5.772 -5.556 18.177", "Si -5.770 -5.556 20.534", "Si -3.846 -4.445 21.318", "Si -3.845 -4.446 23.674", "Si -1.920 -3.335 24.456", "Si -1.918 -3.336 26.809", "Si 0.006 -2.226 27.592", "Si 0.007 -2.228 29.944", "Si -5.767 -1.122 30.720", "Si -1.921 -5.556 18.179", "Si -1.920 -5.556 20.536", "Si 0.005 -4.446 21.322", "Si 0.007 -4.447 23.679", "Si -5.767 -3.336 24.465", "Si -5.764 -3.336 26.822", "Si -3.837 -2.224 27.603", "Si -3.831 -2.224 29.959", "Si -1.905 -1.123 30.758", "Si -5.770 -7.788 33.127", "Si -3.854 -6.652 33.906", "Si -3.903 -6.689 36.279", "Si -1.950 -5.575 37.093", "Si 0.007 -4.444 33.115", "Si -5.755 -3.335 33.877", "Si -5.786 -3.346 36.238", "Si -3.890 -2.171 37.053", "Si -1.944 -7.780 33.085", "Si -0.020 -6.675 33.853", "Si -0.060 -6.722 36.193", "Si -5.875 -5.585 37.029", "Si -3.820 -4.435 33.125", "Si -1.897 -3.330 33.957", "Si -1.914 -3.309 36.369", "Si 0.056 -2.227 37.164", "Si -5.761 -1.123 33.068", "Si -3.840 -0.012 33.831", "Si -1.936 -9.962 36.165", "Si 0.005 -8.922 37.032", "Si -1.889 -1.117 33.121", "Si -7.656 -0.017 33.910", "Si -5.737 -10.000 36.276", "Si -3.818 -8.893 37.139", "Ti -4.142 -3.458 39.735", "Ti -1.058 -4.261 39.444", "Si -1.122 -6.907 39.541", "Si -4.159 -0.917 39.177", "Si -7.187 -0.156 39.555", "Si -5.681 -7.701 39.475", "Ti -3.443 -0.877 41.830", "Ti -0.305 -1.618 41.628", "Si -0.267 -4.184 41.858", "Si -1.468 -8.237 41.564", "Si -4.550 -7.464 41.687", "Si -5.000 -4.961 41.648", "Ti -0.816 -8.171 44.042", "Ti -5.354 -8.921 43.821", "Si -7.282 -1.511 44.077", "Si -0.793 -5.581 43.731", "Si -3.837 -4.792 43.884", "Si -4.284 -2.286 43.886", "Ti -3.200 -8.528 39.697", "Ti -0.054 -9.269 39.560", "Si -1.963 -1.842 39.566", "Si -3.261 -5.883 39.238", "Si -6.224 -5.092 39.356", "Si -6.692 -2.617 39.425", "Ti -2.472 -5.838 41.818", "Ti 0.650 -6.588 41.524", "Si 0.732 -9.174 41.886", "Si -2.423 -3.238 41.534", "Si -5.503 -2.484 41.699", "Si -4.032 -9.973 41.696", "Ti -1.771 -3.172 44.031", "Ti -6.324 -3.931 43.807", "Si -6.328 -6.514 44.047", "Si -1.753 -0.569 43.748", "Si -2.860 -9.793 43.906", "Si -3.324 -7.278 43.886", "Ti -0.106 -5.492 46.222", "Ti -4.654 -6.237 45.981", "Si -4.651 -8.826 46.272", "Si -0.095 -2.902 45.944", "Si -3.111 -2.116 46.107", "Si -1.643 -9.608 46.103", "Ti -7.094 -2.808 48.412", "Ti -3.942 -3.558 48.177", "Si -3.953 -6.146 48.459", "Si -7.087 -0.218 48.140", "Si -0.476 -9.437 48.313", "Si -0.933 -6.926 48.299", "Ti -6.388 -0.124 50.606", "Ti -3.233 -0.875 50.372", "Si -3.256 -3.481 50.661", "Si -4.458 -7.541 50.327", "Si 0.238 -6.755 50.512", "Si -0.220 -4.249 50.505", "Ti -3.743 -7.435 52.744", "Ti -0.620 -8.188 52.558", "Si -2.566 -0.768 52.875", "Si -3.807 -4.862 52.582", "Si -6.751 -4.078 52.733", "Si -7.208 -1.564 52.727", "Ti -3.010 -4.772 55.021", "Ti 0.145 -5.531 54.774", "Si 0.137 -8.117 55.055", "Si -3.002 -2.185 54.740", "Si -6.012 -1.404 54.901", "Si -4.552 -8.899 54.894", "Ti -1.063 -0.485 46.234", "Ti -5.611 -1.239 45.992", "Si -5.621 -3.829 46.265", "Si 0.877 -7.897 45.940", "Si -2.152 -7.116 46.106", "Si -2.609 -4.609 46.092", "Ti -6.131 -7.806 48.413", "Ti -2.978 -8.558 48.180", "Si -4.915 -1.146 48.461", "Si -6.128 -5.220 48.137", "Si -1.442 -4.439 48.309", "Si -1.895 -1.930 48.301", "Ti -5.425 -5.124 50.606", "Ti -2.271 -5.876 50.370", "Si -2.294 -8.483 50.660", "Si -5.421 -2.540 50.328", "Si -0.726 -1.754 50.511", "Si 0.745 -9.249 50.508", "Ti -4.705 -2.434 52.746", "Ti -1.583 -3.188 52.560", "Si -1.603 -5.770 52.873", "Si -2.844 -9.862 52.582", "Si -5.788 -9.079 52.732", "Si -6.245 -6.565 52.726", "Ti -2.047 -9.773 55.021", "Ti -0.817 -0.530 54.774", "Si -0.825 -3.116 55.055", "Si -2.040 -7.186 54.740", "Si -5.050 -6.405 54.901", "Si -5.515 -3.898 54.894"], "doped": ["Si -0.001 -6.665 7.706", "Si -5.775 -5.553 8.466", "Si -5.829 -5.551 10.822", "Si -3.910 -4.440 11.610", "Si -3.953 -4.438 13.968", "Si -2.035 -3.327 14.755", "Si -2.078 -3.326 17.114", "Si -1.926 -3.331 7.706", "Si -0.001 -2.219 8.466", "Si -0.054 -2.217 10.822", "Si -5.835 -1.106 11.611", "Si -5.878 -1.104 13.969", "Si -2.034 -9.995 14.757", "Si -2.078 -9.993 17.116", "Si -3.851 -6.665 7.706", "Si -1.926 -5.553 8.466", "Si -1.979 -5.551 10.822", "Si -0.060 -4.440 11.610", "Si -0.103 -4.439 13.968", "Si -5.884 -3.327 14.756", "Si -5.928 -3.326 17.115", "Si -5.775 -3.331 7.706", "Si -3.851 -2.219 8.466", "Si -3.904 -2.217 10.822", "Si -1.985 -1.106 11.610", "Si -2.028 -1.104 13.968", "Si 1.815 -9.995 14.756", "Si 1.772 -9.993 17.115", "Si 1.924 -9.998 7.706", "Si -3.851 -8.887 8.465", "Si -3.904 -8.885 10.821", "Si -1.985 -7.774 11.610", "Si -2.028 -7.773 13.967", "Si -0.110 -6.662 14.755", "Si -0.153 -6.660 17.113", "Si -1.926 -9.999 7.706", "Si -0.001 -8.887 8.466", "Si -0.054 -8.885 10.821", "Si -5.835 -7.774 11.609", "Si -5.878 -7.773 13.966", "Si -3.960 -6.661 14.753", "Si -4.004 -6.660 17.111", "H -0.001 -6.665 6.211", "H -1.926 -3.330 6.211", "H -3.851 -6.664 6.211", "H -5.775 -3.331 6.211", "H 1.924 -9.999 6.211", "H -1.926 -9.999 6.211", "Si -0.160 -2.214 17.901", "Si -0.204 -2.212 20.259", "Si -5.985 -1.099 21.045", "Si -6.029 -1.097 23.402", "Si -2.185 -9.990 24.194", "Si -2.230 -9.990 26.553", "Si -0.312 -8.873 27.337", "Si -0.358 -8.869 29.693", "Si -6.134 -7.729 30.443", "Si -0.159 -8.882 17.905", "Si -0.202 -8.880 20.265", "Si -5.983 -7.769 21.055", "Si -6.025 -7.767 23.417", "Si -4.106 -6.655 24.207", "Si -4.147 -6.652 26.571", "Si -2.228 -5.538 27.365", "Si -2.266 -5.533 29.733", "Si -0.346 -4.437 30.555", "Si -4.009 -2.214 17.903", "Si -4.052 -2.213 20.262", "Si -2.134 -1.101 21.051", "Si -2.177 -1.100 23.410", "Si 1.666 -9.991 24.203", "Si -0.302 0.010 26.565", "Si -4.156 -8.879 27.353", "Si -4.197 -8.874 29.715", "Si -2.280 -7.757 30.509", "Si -4.009 -8.881 17.902", "Si -4.053 -8.878 20.261", "Si -2.134 -7.768 21.051", "Si -2.176 -7.766 23.412", "Si -0.258 -6.652 24.201", "Si -0.300 -6.647 26.562", "Si -6.078 -5.527 27.341", "Si -6.115 -5.507 29.701", "Si -4.194 -4.427 30.546", "Si -5.934 -5.549 17.901", "Si -5.978 -5.548 20.259", "Si -4.058 -4.438 21.045", "Si -4.101 -4.437 23.403", "Si -2.184 -3.325 24.191", "Si -2.228 -3.326 26.549", "Si -0.305 -2.222 27.335", "Si -0.351 -2.234 29.695", "Si -6.137 -1.112 30.482", "Si -2.085 -5.550 17.897", "Si -2.129 -5.549 20.254", "Si -0.212 -4.437 21.039", "Si -0.257 -4.437 23.395", "Si -6.038 -3.324 24.168", "Si -6.085 -3.324 26.517", "Si -4.174 -2.223 27.309", "Si -4.231 -2.239 29.657", "Si -2.313 -1.126 30.384", "Si -6.173 -7.681 32.788", "Si -4.250 -6.660 33.702", "Si -4.316 -6.728 36.075", "Si -2.431 -5.468 36.835", "Si -0.369 -4.454 32.943", "Si -6.150 -3.334 33.757", "Si -6.142 -3.357 36.145", "Si -4.222 -2.151 36.915", "Si -2.323 -7.754 32.870", "Si -0.417 -6.688 33.750", "Si -0.524 -6.668 36.152", "Si -6.235 -5.609 36.927", "Si -4.211 -4.418 32.935", "Si -2.276 -3.295 33.729", "Si -2.274 -3.228 36.134", "Si -0.315 -2.471 37.281", "Si -6.118 -1.146 32.853", "Si -4.222 0.017 33.608", "Si -2.438 -10.014 35.952", "Si -1.099 -8.675 37.353", "Si -2.362 -1.154 32.711", "Si -8.113 0.027 33.222", "Si -6.083 -10.099 37.530", "Si -4.071 -8.838 37.151", "Ti -4.036 -3.518 39.727", "Ti -0.891 -4.270 39.403", "Si -0.919 -6.898 39.530", "Si -4.057 -0.965 39.097", "Si -6.952 -0.217 39.642", "Si -5.530 -7.713 39.473", "Ti -3.344 -0.879 41.835", "Ti -0.209 -1.635 41.596", "Si -0.155 -4.202 41.830", "Si -1.332 -8.262 41.480", "Si -4.418 -7.477 41.672", "Si -4.890 -4.970 41.674", "Ti -0.728 -8.178 44.014", "Ti -5.254 -8.935 43.796", "Si -7.197 -1.525 44.059", "Si -0.701 -5.590 43.708", "Si -3.737 -4.803 43.880", "Si -4.189 -2.294 43.890", "Ti -3.051 -8.559 39.630", "Ti 0.128 -9.334 39.488", "Si -1.900 -1.902 39.531", "Si -3.088 -5.924 39.141", "Si -6.047 -5.191 39.313", "Si -6.532 -2.716 39.494", "Ti -2.369 -5.850 41.787", "Ti 0.786 -6.597 41.535", "Si 0.850 -9.190 41.854", "Si -2.327 -3.251 41.524", "Si -5.395 -2.503 41.705", "Si -3.888 -9.985 41.734", "Ti -1.681 -3.181 44.015", "Ti -6.230 -3.939 43.794", "Si -6.237 -6.528 44.036", "Si -1.661 -0.576 43.728", "Si -2.749 -9.801 43.915", "Si -3.222 -7.290 43.873", "Ti -0.035 -5.497 46.211", "Ti -4.573 -6.248 45.964", "Si -4.585 -8.839 46.260", "Si -0.018 -2.908 45.932", "Si -3.033 -2.123 46.100", "Si -1.563 -9.614 46.094", "Ti -7.038 -2.814 48.405", "Ti -3.882 -3.564 48.166", "Si -3.898 -6.156 48.448", "Si -7.029 -0.224 48.131", "Si -0.416 -9.446 48.307", "Si -0.877 -6.933 48.290", "Ti -6.352 -0.128 50.601", "Ti -3.190 -0.880 50.365", "Si -3.221 -3.488 50.655", "Si -4.418 -7.543 50.318", "Si 0.277 -6.760 50.505", "Si -0.181 -4.252 50.500", "Ti -3.725 -7.436 52.741", "Ti -0.597 -8.191 52.554", "Si -2.550 -0.772 52.874", "Si -3.785 -4.862 52.578", "Si -6.729 -4.082 52.730", "Si -7.189 -1.565 52.724", "Ti -3.010 -4.772 55.021", "Ti 0.145 -5.531 54.774", "Si 0.137 -8.117 55.055", "Si -3.002 -2.185 54.740", "Si -6.012 -1.404 54.901", "Si -4.552 -8.899 54.894", "Ti -0.994 -0.496 46.218", "Ti -5.536 -1.247 45.979", "Si -5.547 -3.839 46.254", "Si 0.946 -7.904 45.926", "Si -2.073 -7.124 46.091", "Si -2.533 -4.617 46.084", "Ti -6.077 -7.813 48.403", "Ti -2.918 -8.565 48.168", "Si -4.860 -1.153 48.454", "Si -6.067 -5.225 48.125", "Si -1.382 -4.445 48.300", "Si -1.839 -1.934 48.296", "Ti -5.389 -5.130 50.599", "Ti -2.229 -5.881 50.362", "Si -2.260 -8.488 50.657", "Si -5.380 -2.543 50.322", "Si -0.684 -1.759 50.506", "Si 0.783 -9.252 50.502", "Ti -4.687 -2.437 52.741", "Ti -1.559 -3.190 52.554", "Si -1.587 -5.773 52.872", "Si -2.824 -9.865 52.579", "Si -5.767 -9.081 52.729", "Si -6.226 -6.567 52.724", "Ti -2.047 -9.773 55.021", "Ti -0.817 -0.530 54.774", "Si -0.825 -3.116 55.055", "Si -2.040 -7.186 54.740", "Si -5.050 -6.405 54.901", "Si -5.515 -3.898 54.894", "Cl -8.792 0.190 35.251"]}, "notes_on_the_results": {"warnings": ["At the interface r²SCAN puts Cl 0.33 eV lower in place of Si, so the main values aren't those of its lowest site.", "In r²SCAN the segregation energy from Si changes by +0.24 eV at the lower density, so the main value isn't a lone dopant's.", "Inside C49-TiSi₂, r²SCAN puts Cl 3.05 eV lower in place of Si, so the main value from there isn't counted from its lowest site.", "In r²SCAN the segregation energy from C49-TiSi₂ changes by +0.25 eV at the lower density, so the main value isn't a lone dopant's."]}, "run_times": ["r²SCAN relaxation in our DFT code, 73 runs (222 to 223 atoms): 203 to 2,153 s each on 16 vCPUs (AMD EPYC, Intel Xeon).", "search of the dopant's sites with the learned potential PET-MAD (222 atoms): 2,069 s on 16 vCPUs (AMD EPYC).", "r²SCAN single point in our DFT code, 29 runs (2 to 223 atoms): 3 to 855 s each on 16 vCPUs (AMD EPYC, Intel Xeon).", "run in our DFT code that needed a larger machine, 5 runs (223 atoms): 581 to 2,193 s each on 16 vCPUs (AMD EPYC).", "r²SCAN relaxation in our DFT code, 9 runs (223 to 445 atoms): 441 to 1,047 s each on 32 vCPUs (AMD EPYC).", "HSE06 single point in our DFT code, 5 runs (222 to 223 atoms): 475 to 683 s each on 60 vCPUs (Intel Xeon).", "HSE06 single point in our DFT code, 5 runs (222 to 223 atoms): 317 to 406 s each on 32 vCPUs (AMD EPYC).", "HSE06 single point in our DFT code (2 atoms): 7 s on 16 vCPUs (AMD EPYC).", "r²SCAN single point in our DFT code, 4 runs (444 to 445 atoms): 325 to 798 s each on 32 vCPUs (AMD EPYC).", "r²SCAN band edges of a bulk crystal in our DFT code, 2 runs (2 atoms): 5 s each on 16 vCPUs (AMD EPYC).", "HSE06 band edges of a bulk crystal in our DFT code (2 atoms): 7 s on 16 vCPUs (AMD EPYC)."]}